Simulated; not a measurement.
{"formula": "TaFe4Pt", "space_group": "F-43m", "property": "Bader charges", "method": {"name": "r²SCAN, with Bader's analysis of the density", "program": "our DFT code", "known_error": "In our tests on over 100 crystals, our DFT code's and VASP's mean charges of an element differed by 0.01 e in the median, and by about 0.3 e at most, in perchlorates, where our DFT code's match a calculation with all the electrons."}, "notes": ["A Bader charge is not an oxidation state: in a salt it's usually smaller, and in an alloy it also counts how the atoms share the space.", "Our own script averages the atoms' charges, and gives any maximum of the density on a bond between two like atoms of a non-metal or metalloid to those atoms.", "Electrons between the atoms, as in an electride, count as an atom's unless the density has a maximum there.", "The values leave out spin–orbit coupling.", "The remaining notes are on the crystal's structure and ground state.", "r²SCAN puts the magnetic metals Cr, Fe and Co too low in energy beside many of their compounds, so one that has been made can seem unstable, most of all where that element is among its competing phases.", "r²SCAN can give a metal moments that are too large, or that the real one lacks, and can choose the wrong order."], "structure": {"cell": {"a": 6.785}, "sites": [["Ta", "4a", 0, 0, 0], ["Fe", "16e", 0.6259, 0.6259, 0.6259], ["Pt", "4c", 0.25, 0.25, 0.25]], "relaxed_in": "r²SCAN", "starting_structure": "a calculated one from the Alexandria database"}, "values": {"mean_charges_e": {"Ta": 1.3, "Fe": -0.04, "Pt": -1.15}, "mean_basin_volumes_Å3": {"Ta": 13.8, "Fe": 11.2, "Pt": 19.4}}, "ground_state": {"method": "r²SCAN", "program": "our DFT code", "energy_above_hull_meV_per_atom": 28, "magnetic_order": "ferrimagnetic"}, "run_times": {"this_property": ["Our DFT code, r²SCAN single point with Bader charges (6 atoms, 11×11×11 k-mesh, spin-polarised): 51 s on 4 vCPUs (AMD EPYC)."]}}